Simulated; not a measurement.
{"formula": "Y5Sb4Te", "space_group": "I4/mmm", "property": "Mössbauer parameters", "of": {"nucleus": "121Sb"}, "method": {"name": "r²SCAN+rVV10", "program": "dft", "known_error": "In our tests its isomer shifts missed 16 measured ones by 0.5 mm/s on average, and its quadrupole couplings missed 83 measured ones of various elements, three of them Sb's, by 10% in the median."}, "notes": ["The parameters are for atoms at rest. Velocities are for the γ ray of 37.13 keV. The coupling is eQVzz, for the ground level's tabulated quadrupole moment Q of −543 mb (Stone, IAEA, INDC(NDS)-0833, 2021). A site's number counts its element's sites in the structure's order.", "The isomer shift is against InSb, from the density at the nucleus by a straight line that is fitted to the measured shifts of 16 sites. In our tests that line put InSb itself at +0.47 mm/s, and not at zero. How well it ranks similar crystals hasn't been tested.", "Spin–orbit coupling is left out, which can move the gradients at and beside Sb and Te. In our tests it moved some heavy elements' by next to nothing, and Bi's in Bi₂Se₃ by over half."], "caution": "Some of these results are doubtful; see the notes after them.", "values": {"sites": {"Sb1": {"isomer_shift_mm_per_s": 1.58, "quadrupole_coupling_mm_per_s": -0.12, "Vzz_1e21_V_per_m2": 0.27, "asymmetry": 0, "Vzz_axis": "along c (towards a neighbouring Y)"}, "Sb2": {"isomer_shift_mm_per_s": 1.54, "quadrupole_coupling_mm_per_s": 0.61, "Vzz_1e21_V_per_m2": -1.38, "asymmetry": 0, "Vzz_axis": "along c (towards a neighbouring Y)"}}, "mean_isomer_shift_mm_per_s": 1.56}, "structure": {"cell": {"a": 4.366, "c": 30.872}, "sites": [["Y", "2a", 0, 0, 0], ["Y", "4e", 0, 0, 0.2], ["Y", "4e", 0, 0, 0.3978], ["Sb", "4e", 0, 0, 0.0989], ["Sb", "4e", 0, 0, 0.2996], ["Te", "2b", 0, 0, 0.5]], "relaxed_in": "r²SCAN+rVV10", "starting_structure": "a calculated one from the Alexandria database"}, "ground_state": {"method": "r²SCAN+rVV10", "program": "dft", "energy_above_hull_meV_per_atom": 12, "magnetic_order": "none"}, "notes_on_the_results": {"notes": ["At Sb1, a coarser mesh of k-points changes the quadrupole coupling by 0.01 mm/s.", "By Löwdin's projections, Sb1's valence shell holds 1.53 s and 4.04 p electrons, of which the p orbital along the axis of Vzz holds 1.35 electrons, and the two across it 1.35 each on average; Sb2's valence shell holds 1.52 s and 4.01 p electrons, of which the p orbital along the axis of Vzz holds 1.34 electrons, and the two across it 1.33 each on average. These counts move charge from anions to cations, so they compare only between sites with like neighbours, and to about 0.03 electron. In our tests an imbalance of under 0.2 electron followed the gradient poorly. In a few test crystals an s electron was worth about −19 mm/s of shift, and a p electron +1.", "The remaining notes are on the crystal's structure and ground state.", "Another structure of this formula, one built by analogy with a form of Y₅Bi₄Te, in space group I4/m, lies 11 meV per atom below the crystal."]}, "run_times": {"this_property": ["r²SCAN+rVV10 single point with electric field gradients, 2 runs (10 atoms): 9 s (675 k-points) and 20 s (1,600 k-points) on 16 vCPUs.", "r²SCAN+rVV10 single point (10 atoms, 288 k-points): 65 s on 4 vCPUs (Intel Xeon).", "Together these used 12 vCPU-minutes."]}}